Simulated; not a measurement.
{"formula": "Y2Ir3PdSi4", "space_group": "P-4m2", "property": "orbital make-up of the electronic states", "method": {"name": "r²SCAN, with Löwdin's projections of the states", "program": "our DFT code", "known_error": "In our tests on 61 crystals, our DFT code and VASP agreed within 0.05 eV on a centre and 1 point on a share nine times in ten, but another choice of orbitals often changes a share by 10 to 60% of itself, and typically moves a centre by 0.1 eV, or by 0.3 for an early metal's d and 0.7 for a metal's p."}, "notes": ["Our DFT code projects the states on free atoms' orbitals, made orthogonal by Löwdin's method, and our own script averages over energy, so counts and shares are approximate.", "A shell's centre is the mean energy of the middle 80% of its filled states, over all its element's atoms, and its marks are the means around their 10% and 90% points. Its count includes its share of the bonds, so a formally empty shell has one too.", "Energies are from the Fermi level, and states are counted down to −12 eV, or −17 for Y 4d and Si 3p. A shell may have gaps between its marks, so its centre is a mean and needn't be a level. Weight in a distant band can pull a mark far out, and the centre too.", "Densities of states are of both spins, and are converged to about 5%, except beside narrow peaks and in dips. Those at the Fermi level are averaged over about 0.1 eV, so beside a steep edge they take in its tail.", "The rest of the states lies in shells that aren't named, such as most elements' outer s, or in no orbital, as between the atoms. Most metals' empty p shells aren't projected on, so their neighbours' counts and shares take in part of that weight.", "The d shell of Y is wide enough to take in part of the neighbours' states, so its weight in the filled states and at the Fermi level can be too high.", "These states are calculated without spin–orbit coupling, which would split Ir 5d."], "values": {"filled_shells": {"Y 4d": {"electrons_per_atom": 2.1, "centre_eV": -2.91, "lower_mark_eV": -8.1, "upper_mark_eV": -0.3}, "Ir 5d": {"electrons_per_atom": 8.1, "centre_eV": -3.49, "lower_mark_eV": -6.0, "upper_mark_eV": -1.5}, "Pd 4d": {"electrons_per_atom": 9.2, "centre_eV": -4.33, "lower_mark_eV": -6.2, "upper_mark_eV": -2.5}, "Si 3p": {"electrons_per_atom": 2.8, "centre_eV": -4.18, "lower_mark_eV": -7.1, "upper_mark_eV": -0.8}}, "states_at_the_fermi_level_per_eV_per_atom": 0.42, "mean_states_per_eV_per_atom_in_ranges_from_the_fermi_level": {"−1.5 to 0 eV": 0.49, "−0.3 to 0 eV": 0.47, "0 to 0.3 eV": 0.44, "0 to 1.5 eV": 0.39}, "shares_at_the_fermi_level_percent": {"Ir 5d": 28, "Si 3p": 27, "Y 4d": 27, "Pd 4d": 7, "the rest": 11}, "states_at_the_fermi_level_per_eV_per_atom_of_its_element": {"Y 4d": 0.56, "Ir 5d": 0.4, "Pd 4d": 0.3, "Si 3p": 0.28}}, "structure": {"cell": {"a": 4.104, "c": 9.918}, "sites": [["Y", "2g", 0, 0.5, 0.258], ["Ir", "1a", 0, 0, 0], ["Ir", "2g", 0, 0.5, 0.6275], ["Pd", "1b", 0.5, 0.5, 0], ["Si", "1c", 0.5, 0.5, 0.5], ["Si", "1d", 0, 0, 0.5], ["Si", "2g", 0, 0.5, 0.8643]], "relaxed_in": "r²SCAN", "starting_structure": "a calculated one from the Alexandria database"}, "ground_state": {"method": "r²SCAN", "program": "our DFT code", "energy_above_hull_meV_per_atom": 43, "magnetic_order": "none"}, "notes_on_the_results": {"notes": ["Within 1.5 eV of the Fermi level the density of states, per eV and atom and averaged over about 0.1 eV, is highest (0.61) at −0.50 eV. It stays above half of that from −1.73 to +1.08 eV, which reaches beyond those 1.5 eV. Within 1.5 eV of the Fermi level it is lowest (0.28) at +1.20 eV."]}, "run_times": {"this_property": ["Our DFT code, r²SCAN single point with density of states (10 atoms, 324 k-points, 1,792-point k-mesh for the density of states): 22 s on 16 vCPUs (AMD EPYC)."]}}